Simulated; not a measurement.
{"compound": "Cr(C4H7)(C5H5)(CO)2", "formula": "C11H12CrO2", "g_per_mol": 228.2, "ligands_with_charges_guessed_from_their_bond_lengths": {"C4H7": "C=C([CH2-])C, bound by 3 C", "C5H5": "c1cc[cH-]c1, bound by 5 C", "CO": "[C-]#[O+], bound by 1 C"}, "crystal": "The start is a measured structure (at 193 K, 2004, doi:10.1021/om030690q; COD 4062528). As it's used here, it's in P2_1/c and is made of molecules, with 4 C11H12CrO2 in a primitive cell.", "method": "Plane-wave PAW DFT in VASP 6.6.1, at 520 eV, without spin–orbit coupling. rev-vdW-DF2 relaxed the crystal, with its cell and in its starting symmetry unless a mode at Γ proved clearly unstable, and the free molecule. r²SCAN-D4, r²SCAN+rVV10 and, in all but the dearest crystals, PBE0-D4 are single points on those structures. The compound is taken to stay this crystal and to evaporate whole: melting, other crystal forms, the loss of a ligand and decomposition weren't calculated, so a value doesn't show that it can be sublimed. Each molecule is in a cube that keeps it over 9 Å from its images, with a dipole correction. The crystal's k-mesh is 2×2×1 for its energies, in a primitive cell of 7.5×9.0×14.6 Å, and repeats over at least 10.5 Å for its relaxation. PBE0's exact exchange is cut off at 7 Å in both phases. No larger or smaller molecule was tried in the vapour. Every method shares rev-vdW-DF2's harmonic vibrations. The crystal has no thermal expansion or disorder, which overstates the entropy of sublimation and the pressure. The gas is ideal, with one conformer and any mirror image. Above its melting point the real pressure is the liquid's, which is lower. The vibrations come from finite differences, of 0.007 Å in the gas and 0.007 Å in the crystal, in a cell of 208 atoms at one k-point, with Phonopy and no dipole–dipole correction. Imaginary modes count as real, and none as under 8 cm⁻¹. By our own approximation, each group that can turn has a weak further spring, so that its entropy tends to a free rotor's and doesn't grow without limit.", "known_errors": ["In a check against measurements, rev-vdW-DF2 met our marks for enthalpies and temperatures, but missed our mark for changes between like compounds. They're mostly halides, carbonyls, cyclopentadienyls and β-diketonates, with no amide or alkoxide. Some vibrations, single points and gases' shapes were redone after its first scores.", "On 69 measured crystals the enthalpy's mean error was 13% in rev-vdW-DF2, 13% in r²SCAN-D4, 19% in r²SCAN+rVV10 and 11% in PBE0-D4, with biases of +8%, +3%, +17% and +3%. Part of that is the measurements', as two of one compound differ by 13% on average, in the 39 that have several. In rev-vdW-DF2 the change between 92 like pairs was off by 14 kJ/mol (81% of its mean size), with the right sign in 40 of the 53 changes of 10 kJ/mol or more.", "On 29, the kelvins at which a measured pressure is reached were off by 8%, 12%, 8% and 12%, in that order of methods, and the pressures by a mean 1.0, 1.6, 1.0 and 1.7 powers of ten. For the 16 metal-organics, hypothetical packings included, log10 of the calculated pressure over the measured one averaged +1.2, +1.9, +0.1 and +2.4, and 9 M(acac)3's entropies of sublimation were 12 to 20% too high, which r²SCAN+rVV10's high enthalpies offset.", "Hypothetical packings were off by 24% in 25 enthalpies and 15% in 6 temperatures, in rev-vdW-DF2. The worst temperature, ZrBr4's, was off by -44%.", "A second DFT program, our DFT code, repeated 44 early crystals' static energies on the same structures. It differed by a mean 1.5% in r²SCAN+rVV10, but was always lower in rev-vdW-DF2: by 4 to 7% for compounds with carbon, and by up to 18% for halides.", "In small crystals, 680 eV (six tested) or finer grids (five) moved the static energies by 0.6% at most. Another 3 Å on the least vacuum and the mesh's least repeat (eleven) moved them by up to 0.3%, or 2% in SbI3. A larger cell for the vibrations moved six crystals' entropies by up to 1.6%, and their lowest optical modes by up to 7%, but in 39 whose first cell had forces of over 0.04 eV/Å it moved the entropy by up to 6%, and in 17 of those a low mode by 10 to 58%. ", "For a random 30 early molecules of over 35 atoms, a longer search of the gas's shapes, from another seed, gained at most 0.6 kJ/mol (0.3% of the static energy). "], "spin": {"net_unpaired_electrons": "0", "about": "No other spin of the crystal's own molecule was calculated."}, "sublimation": [{"change": "Cr(C4H7)(C5H5)(CO)2, crystal → Cr(C4H7)(C5H5)(CO)2, gas", "static_energy_kJ_per_mol": {"rev-vdW-DF2": 101.0, "r²SCAN-D4": 94.1, "r²SCAN+rVV10": 106.9, "PBE0-D4": 89.2, "range": "17.7 kJ/mol, 18% of their mean size"}, "enthalpy_at_298_K_kJ_per_mol": {"rev-vdW-DF2": 94.8, "r²SCAN-D4": 87.9, "r²SCAN+rVV10": 100.7, "PBE0-D4": 83.0, "range": "17.7 kJ/mol, 19% of their mean size"}, "entropy_at_298_K_and_1_bar_J_per_mol_K": 208, "zero_point_change_kJ_per_mol": -4.3}], "vapour_pressure_over_the_crystal": {"°C": [25, 50, 100, 150], "log10_Pa": {"r²SCAN-D4": [0.4, 1.6, 3.5, 4.9], "r²SCAN+rVV10": [-1.8, -0.4, 1.7, 3.4], "PBE0-D4": [1.3, 2.4, 4.2, 5.6]}, "K_at_which_it_is_133_Pa_(1_Torr)": {"rev-vdW-DF2": 361, "r²SCAN-D4": 335, "r²SCAN+rVV10": 384, "PBE0-D4": 316, "range": "68 K, 19% of their mean size"}}, "parts_of_the_first_static_energy_kJ_per_mol": {"parting_the_rigid_molecules_in_rev-vdW-DF2": 103.6, "their_relaxing_in_the_gas_in_rev-vdW-DF2": -2.6, "the_D4_term_of_r²SCAN-D4": 51.2, "the_D4_term_of_PBE0-D4": 84.4}, "in_rev-vdW-DF2": {"mean_bonds_Å": {"measured": {"Cr–C": 2.127}, "relaxed_crystal": {"Cr–C": 2.12}, "gas": {"Cr–C": 2.121}}, "crystal": {"density_g_per_cm3": 1.536, "short_contacts_between_molecules_Å": {"O···H": 2.34, "C···H": 2.72, "C···C": 3.34}, "lowest_optical_modes_at_Γ_cm-1": "40 44 44 45 51 52 55 56 58 60 63 64", "space_group": "P2_1/c", "hall_symbol": "-P 2ybc", "cell_Å_and_degrees": [7.497, 9.047, 14.566, 90.0, 93.049, 90.0], "fractional_sites": "Cr 0.2834 0.2234 0.3821; O 0.2233 0.0327 0.5443; O 0.5995 0.3173 0.5004; C 0.2494 0.1044 0.4785; C 0.4768 0.2793 0.4518; C 0.2917 0.0900 0.1787; C 0.5232 0.1730 0.3041; C 0.3087 0.9873 0.3429; C 0.2189 0.4550 0.3498; C 0.1292 0.4086 0.4290; C 0.1523 0.3684 0.2739; C 0.0072 0.2937 0.4017; C 0.0222 0.2687 0.3060; C 0.3727 0.0855 0.2756; H 0.3487 0.9983 0.1397; H 0.3244 0.1931 0.1433; H 0.1459 0.0746 0.1754; H 0.5656 0.2603 0.2579; H 0.6292 0.1253 0.3492; H 0.4043 0.9300 0.3898; H 0.1851 0.9262 0.3264; H 0.3195 0.5414 0.3485; H 0.1523 0.4531 0.4979; H 0.1933 0.3780 0.2036; H 0.9179 0.2354 0.4458; H 0.9481 0.1862 0.2650"}, "gas": {"Cr(C4H7)(C5H5)(CO)2": {"search": "The learned potential OrbMol-v2 relaxed 24 shaken starts, with any groups turned, and no other isomer tried. DFT relaxed the shape that it has in the crystal's start, and the potential's lowest. They ended within 0.3 kJ/mol. One ring was then turned halfway to its next atom and it was relaxed again, which gained under 0.3 kJ/mol, if anything.", "ligand_atoms_at_bonding_distance": "Cr has 10 C", "dipole_D": 4.51, "symmetry_within_0.3_Å": {"symmetry_number": 1}, "lowest_modes_cm-1": "28 52 92 111 133 155 180 245 245 312 337 349", "structure_Å": "Cr -0.091 0.048 -0.006; O -2.120 -0.275 -2.167; O -2.448 -0.429 1.757; C -1.312 -0.179 -1.318; C -1.512 -0.273 1.064; C 2.618 -1.673 0.153; C 0.266 -1.804 1.160; C 0.467 -1.709 -1.237; C 0.307 1.802 1.256; C -0.358 2.200 0.056; C 1.566 1.255 0.895; C 0.500 1.892 -1.043; C 1.685 1.310 -0.522; C 1.118 -1.698 0.027; H 2.985 -2.714 0.143; H 2.953 -1.222 1.099; H 3.103 -1.152 -0.685; H 0.706 -1.690 2.156; H -0.599 -2.470 1.124; H -0.388 -2.371 -1.397; H 1.065 -1.521 -2.134; H -0.081 1.904 2.267; H -1.346 2.648 -0.009; H 2.308 0.860 1.585; H 0.284 2.076 -2.093; H 2.533 0.966 -1.108"}}}, "run_times": ["r²SCAN single point on a molecule, to choose its spin, in VASP (26 atoms): 150 s on 16 vCPUs (AMD EPYC).", "rev-vdW-DF2 relaxation of a crystal and its cell in VASP (104 atoms): 2,416 s on 16 vCPUs (AMD EPYC).", "rev-vdW-DF2 force constants of a crystal by finite differences in VASP, 4 runs (208 atoms): 2,717 to 3,600 s each on 32 vCPUs (AMD EPYC, Intel Xeon).", "phonons and free energies from the force constants, in Phonopy (104 atoms): 6 s on 4 vCPUs (AMD EPYC).", "single points on a crystal, up to r²SCAN+rVV10, in VASP (104 atoms): 399 s on 16 vCPUs (AMD EPYC).", "single points on a crystal, up to PBE0, in VASP (104 atoms): 2,047 s on 16 vCPUs (AMD EPYC).", "rev-vdW-DF2 single point on a molecule in its crystal's shape, in VASP (26 atoms): 162 s on 16 vCPUs (AMD EPYC).", "a search of a molecule's shapes, with the learned potential OrbMol-v2 (26 atoms): 62 s on 8 vCPUs (Intel Xeon).", "rev-vdW-DF2 relaxation of a molecule in VASP, 3 runs (26 atoms): 676 to 1,164 s each on 16 vCPUs (AMD EPYC).", "rev-vdW-DF2 force constants of a molecule by finite differences in VASP, 2 runs (26 atoms): 1,390 to 2,631 s each on 16 vCPUs (AMD EPYC).", "single points on a molecule, up to r²SCAN+rVV10, in VASP (26 atoms): 312 s on 16 vCPUs (AMD EPYC).", "single points on a molecule, up to PBE0, in VASP (26 atoms): 201 s on 16 vCPUs (AMD EPYC)."]}